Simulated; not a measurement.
{"formula": "AgBiS2", "space_group": "R-3m", "property": "effective masses", "method": {"name": "r²SCAN+rVV10 without spin–orbit coupling or phonons, as the bare bands' conductivity masses, averaged over each edge's carriers at 300 K", "program": "The DFT code and BoltzTraP2 26.3.1", "known_error": "Without spin–orbit coupling, masses in compounds of Tl, Pb, Bi, Po or At can be far off, and in our tests on two lead chalcogenides were about four times the measured ones or more."}, "notes": ["A carrier's mass is the harmonic mean over directions.", "The distance to the next band is the least at one k-point, among the states within 0.1 eV of the edge.", "Spin–orbit coupling on its heavy atoms can change the masses markedly.", "Coordinates of k are in the reciprocal axes of the conventional cell.", "The remaining notes are on the crystal's structure and ground state.", "A crystal with this formula and space group has been made, but this one began from another, predicted structure, and needn't have the same arrangement of atoms.", "r²SCAN+rVV10 puts Cu's and Ag's filled d levels too high, so such a compound's gap is typically 0.6 to 1.1 eV too narrow, and can close.", "With spin–orbit coupling a gap in r²SCAN+rVV10 is usually too narrow, so it needn't be nearer the real one than the gap without."], "values": {"electron_mass_mₑ": 0.3, "electron_masses_by_direction_mₑ": {"in the ab plane": 0.21, "along c": 3.0}, "electron_density_of_states_mass_mₑ": 0.48, "effective_density_of_conduction_states_at_300_K_per_cm3": 8.4e+18, "conduction_bottom_at": "Γ", "distance_to_the_next_conduction_band_eV": 1.18, "hole_mass_mₑ": 1.1, "hole_masses_by_direction_mₑ": {"in the ab plane": 1.2, "along c": 1.1}, "hole_density_of_states_mass_mₑ": 6.0, "effective_density_of_valence_states_at_300_K_per_cm3": 3.7e+20, "valence_top_at": "near k = (0.29, 0.29, 1.5)", "distance_to_the_next_valence_band_eV": 0.83}, "structure": {"cell": {"a": 4.104, "c": 23.031}, "sites": [["Ag", "3a", 0, 0, 0], ["Bi", "3b", 0, 0, 0.5], ["S", "6c", 0, 0, 0.1012]], "relaxed_in": "r²SCAN+rVV10", "starting_structure": "a calculated one from the Alexandria database"}, "ground_state": {"method": "r²SCAN+rVV10", "program": "dft", "energy_above_hull_meV_per_atom": 101, "magnetic_order": "none"}, "notes_on_the_results": {"notes": ["The remaining notes are on the crystal's structure and ground state.", "The crystal lies 101 meV per atom above another structure of this formula, one from our own calculations in space group P3_121."]}, "run_times": {"this_property": ["r²SCAN+rVV10 single point with band energies, 7 runs (4 atoms, 100 k-points): from 3 s (bands at 1 k-point) to 11 s (bands at 320 k-points) on 4 vCPUs (AMD EPYC), summing to 52 s.", "BoltzTraP2, band interpolation and Boltzmann transport (4 atoms, 2 bands, 675 irreducible k-points): 35 s on 4 vCPUs (Intel Xeon).", "Together these used 5.8 vCPU-minutes."]}}